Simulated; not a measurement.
{"material": "amorphous SiO₂/largely crystalline HfO₂ with an oxide layer of 75% Ta and 25% Gd", "family": "dipole layers between amorphous silica and largely crystalline hafnia", "design": {"dopant": "Gd", "codopant": "Ta", "share": 75}, "added_cations_1e14_per_cm2": {"Gd": 1.81, "Ta": 5.44}, "method": "Learned potentials made this structure. NEP89 quenched the two films, and PET-MAD relaxed them, and then, with every mass set to 25 u, melted the middle of the stack at 5000 K, held it at 3200 K for 4.5 ps, cooled it to 1400 K in 9 ps and then to 100 K, and relaxed it. r²SCAN in VASP at 420 eV (PAW, Γ point, dipole correction) then relaxed it for up to 12 steps, towards 0.12 eV/Å. Atoms tagged 0 stayed where the potentials put them, and those tagged 2 moved as one body. A threshold shift is the vacuum step of a blank, which is the same stack with a layer of HfO₂, less this stack's. The learned potential is poor for open 4f shells, so it melted Y in place of Gd, and only the DFT relaxation tells the two apart. There Gd is trivalent, with its 4f electrons held in the core, so their levels are left out of the gap. Our DFT code has no PAW file of Eu, Gd or Yb with 4f in the core, so VASP calculated these cells. The undoped ones are our DFT code's.", "check_against_measurements": "This method missed its check: for six elements, differences between mean shifts were 0.32 V off, where 0.25 was allowed and predicting no change gives 0.44. That supports a large change's direction, and not its size. The other quantities are unchecked. Measured with Gd alone, in other stacks: about −0.35 V from a cap of unknown dose, though +0.11 V without the gate's silicon overlayer (Caraveo-Frescas et al., Applied Physics Letters, 2012).", "limits": "There is no silicon channel, gate metal or fixed charge, and the layer was put at the interface by hand. The potentials have no explicit long-range electrostatics. PET-MAD's energies favour large dipoles more than r²SCAN's do, so it probably exaggerates differences between layers. The slab's free faces can set its gap. The melt's height is fixed by an assumed volume for each oxide, which the added thickness mostly repeats.", "note": "This is one small glass. Its step scatters from glass to glass by 0.6 to 1.2 V, depending on the layer, so only the mean of many is a prediction. A state's shares are of its weight inside VASP's PAW spheres, and another division would give other shares.", "zero_of_the_shifts": "The blank only adds HfO₂ to HfO₂, which should shift nothing, yet its vacuum step lies 0.26 ± 0.05 V from that of the stack with no layer, for an unknown cause. So the zero of these shifts is unsure by about that much, and those from the blank were mostly more negative than the measured ones. This layer's mean shift is negative from the blank and positive from the stack with no layer, so the calculation doesn't show which way it moves a threshold.", "threshold_shift_of_all_cells_V": {"mean": -0.2, "standard_error": 0.069, "cells": 125, "mean_from_the_stack_with_no_layer": 0.067}, "r2SCAN": {"vacuum_step_hafnia_less_silica_eV": -1.748, "slab_gap_eV": 3.68, "highest_filled_state_shares": {"O": 0.96, "Si": 0.0, "Hf": 0.01, "Gd": 0.01, "Ta": 0.02}, "lowest_empty_state_shares": {"O": 0.14, "Si": 0.0, "Hf": 0.1, "Gd": 0.01, "Ta": 0.75}, "threshold_shift_V": 0.13, "largest_force_left_eV_per_angstrom": 0.104, "dopants": {"Gd": {"effective_coordination_number": 5.74, "oxygen_bond_angstrom": 2.355, "share_of_its_oxygens_on_Si": 0.42, "share_of_its_oxygens_on_Hf": 0.42}, "Ta": {"effective_coordination_number": 5.14, "oxygen_bond_angstrom": 1.952, "share_of_its_oxygens_on_Si": 0.38, "share_of_its_oxygens_on_Hf": 0.42}}, "Si_O_Si_bridges": 41, "oxygens_on_one_Si": 14, "O_O_bonds": 0}, "structure_from_the_learned_potentials": {"cell_angstrom": [10.5, 10.5, 29.0], "elements": "O O O O Si O Si O O O O O Si O O Si Si Si O Si Si O O O Si O Si O O Si O O O Si O O O O O Si Si O O Si O O O O O Si Si O O O O O O Si Si O Si O O O Si Si O O Si O O Si O O Hf Hf O O O O O O O O O Hf Hf O Hf O Hf Hf Hf Hf O O Hf O Hf O O O O O O O O Hf Hf O Hf Hf Hf O O O Hf O O O O O O Hf O Hf O O O O O O Hf Hf O O O Hf O O O O Hf Hf O O Gd Ta O Ta O O O Gd Ta O O O O O O O Ta O O O Ta O Ta O", "tags": "10110000110111101011100100001110110111110001000101110100000011100101001011211212112221121211122221221211121222221122222121121111121221211112221211111111111111111111111111", "positions_angstrom": [[3.899, 7.806, 10.318], [8.443, 6.073, 7.592], [6.358, 4.556, 11.964], [5.816, 0.318, 12.014], [9.724, 2.888, 8.073], [2.887, 0.908, 7.778], [4.263, 3.494, 6.745], [10.034, 6.24, 5.582], [0.786, 8.765, 9.952], [2.554, 0.744, 12.79], [4.219, 4.968, 6.079], [9.876, 6.626, 10.019], [3.484, 1.769, 9.009], [4.181, 5.207, 10.237], [4.352, 4.342, 13.907], [7.697, 0.242, 5.603], [2.463, 1.967, 11.739], [8.454, 5.959, 5.959], [6.96, 1.98, 10.409], [1.065, 6.654, 13.688], [4.629, 7.585, 11.749], [3.634, 6.554, 7.94], [2.22, 6.694, 5.776], [1.207, 2.872, 12.207], [1.938, 1.7, 6.691], [7.77, 4.581, 5.368], [6.352, 8.117, 5.862], [4.83, 7.526, 5.718], [7.738, 5.493, 10.062], [6.067, 0.634, 10.438], [8.969, 3.462, 11.568], [3.028, 2.708, 5.989], [8.913, 8.832, 8.739], [9.026, 5.631, 9.07], [8.655, 2.882, 6.886], [9.274, 1.938, 9.292], [6.136, 7.134, 11.409], [3.877, 2.781, 11.795], [2.312, 1.75, 10.144], [8.537, 2.115, 10.727], [7.491, 9.409, 8.246], [9.236, 10.458, 5.159], [0.541, 7.594, 7.677], [2.83, 0.831, 14.434], [6.641, 9.567, 5.13], [3.904, 3.24, 8.338], [10.012, 4.357, 8.708], [6.75, 9.913, 9.611], [6.643, 8.289, 7.445], [3.421, 6.455, 9.524], [7.251, 5.92, 11.568], [4.457, 8.821, 12.738], [7.672, 0.173, 7.237], [0.068, 1.851, 16.713], [0.144, 10.117, 7.444], [0.609, 8.67, 5.275], [5.844, 3.1, 6.574], [0.024, 8.908, 8.525], [0.727, 7.261, 6.076], [7.322, 1.73, 5.051], [0.76, 7.222, 10.56], [1.872, 6.274, 9.893], [0.924, 7.193, 12.173], [1.306, 0.767, 5.519], [0.179, 10.134, 5.814], [5.338, 10.028, 13.346], [0.671, 2.4, 7.492], [9.878, 3.529, 14.442], [3.73, 6.478, 6.343], [7.495, 7.1, 5.316], [4.721, 0.984, 9.642], [7.357, 3.101, 5.957], [5.149, 3.497, 18.239], [1.568, 7.653, 18.102], [7.434, 7.085, 23.521], [3.599, 1.681, 18.654], [10.093, 3.702, 18.379], [8.582, 1.835, 23.949], [9.4, 7.071, 18.546], [8.908, 3.586, 22.136], [10.265, 1.884, 20.221], [7.61, 0.318, 18.088], [3.331, 5.331, 23.947], [0.934, 3.582, 21.943], [0.895, 8.834, 23.902], [1.038, 0.184, 19.836], [6.359, 3.781, 16.513], [8.583, 8.833, 23.949], [9.039, 1.826, 18.58], [6.182, 3.587, 21.936], [6.047, 7.188, 19.786], [6.252, 0.065, 19.691], [3.793, 5.233, 18.208], [7.434, 3.585, 23.523], [3.337, 8.838, 23.946], [6.141, 8.836, 23.89], [4.773, 8.837, 22.416], [5.173, 0.407, 17.932], [10.025, 8.835, 22.427], [3.336, 1.835, 23.945], [6.468, 2.018, 15.747], [3.653, 3.585, 22.128], [7.704, 3.404, 18.016], [4.436, 0.345, 14.471], [8.606, 0.095, 15.89], [3.658, 7.086, 22.136], [2.468, 0.082, 18.528], [4.773, 1.837, 22.416], [7.437, 0.084, 23.522], [0.892, 1.836, 23.904], [10.025, 1.836, 22.428], [2.187, 3.584, 23.526], [8.74, 8.983, 17.939], [10.359, 0.906, 14.007], [8.906, 7.088, 22.131], [6.137, 5.336, 23.893], [2.187, 7.085, 23.527], [6.184, 7.084, 21.934], [0.936, 7.088, 21.942], [2.211, 5.459, 19.585], [3.657, 0.088, 22.129], [7.43, 8.721, 19.52], [7.781, 5.387, 16.44], [2.192, 0.084, 23.528], [5.033, 8.908, 20.313], [0.713, 6.978, 19.785], [4.888, 6.854, 18.259], [0.024, 5.635, 16.829], [4.975, 1.79, 20.232], [0.889, 5.339, 23.894], [10.23, 5.277, 20.304], [8.579, 5.338, 23.946], [4.77, 5.334, 22.418], [6.423, 3.604, 19.845], [6.141, 1.838, 23.89], [2.591, 5.824, 16.511], [2.475, 3.355, 18.048], [1.172, 3.666, 19.781], [0.143, 8.845, 20.329], [8.91, 0.085, 22.137], [0.935, 0.084, 21.947], [6.184, 0.084, 21.936], [6.598, 0.072, 16.195], [10.021, 5.338, 22.422], [1.758, 5.204, 13.986], [5.318, 6.927, 14.791], [7.499, 7.288, 14.755], [1.011, 7.216, 16.356], [7.543, 1.862, 20.028], [10.016, 2.502, 12.934], [8.076, 6.36, 12.853], [5.013, 5.22, 20.274], [2.216, 7.469, 14.696], [1.145, 3.706, 15.836], [8.894, 5.238, 18.023], [2.57, 2.296, 15.035], [4.719, 4.873, 16.28], [10.392, 8.82, 16.467], [9.078, 1.072, 11.837], [1.884, 10.317, 15.292], [10.055, 0.04, 18.451], [7.324, 8.498, 16.662], [4.533, 4.507, 12.002], [7.46, 5.466, 19.396], [2.263, 1.966, 20.19], [6.553, 9.537, 14.314], [0.002, 0.268, 15.734], [10.285, 6.989, 14.622], [3.792, 5.917, 14.809], [3.88, 6.35, 12.58]]}, "structure_after_r2SCAN": {"cell_angstrom": [10.5, 10.5, 29.0], "elements": "O O O O Si O Si O O O O O Si O O Si Si Si O Si Si O O O Si O Si O O Si O O O Si O O O O O Si Si O O Si O O O O O Si Si O O O O O O Si Si O Si O O O Si Si O O Si O O Si O O Hf Hf O O O O O O O O O Hf Hf O Hf O Hf Hf Hf Hf O O Hf O Hf O O O O O O O O Hf Hf O Hf Hf Hf O O O Hf O O O O O O Hf O Hf O O O O O O Hf Hf O O O Hf O O O O Hf Hf O O Gd Ta O Ta O O O Gd Ta O O O O O O O Ta O O O Ta O Ta O", "tags": "10110000110111101011100100001110110111110001000101110100000011100101001011211212112221121211122221221211121222221122222121121111121221211112221211111111111111111111111111", "positions_angstrom": [[4.037, 7.844, 10.26], [8.443, 6.073, 7.592], [6.536, 4.63, 12.05], [5.92, 0.452, 11.965], [9.724, 2.888, 8.073], [2.887, 0.908, 7.778], [4.263, 3.494, 6.745], [10.034, 6.24, 5.582], [0.83, 8.783, 9.922], [2.809, 0.814, 12.803], [4.219, 4.968, 6.079], [9.943, 6.626, 9.97], [3.518, 1.762, 8.992], [4.341, 5.251, 10.191], [4.403, 4.402, 13.828], [7.697, 0.242, 5.603], [2.634, 2.014, 11.742], [8.454, 5.959, 5.959], [7.02, 2.079, 10.349], [1.226, 6.71, 13.578], [4.794, 7.645, 11.678], [3.634, 6.554, 7.94], [2.22, 6.694, 5.776], [1.402, 2.949, 12.218], [1.938, 1.7, 6.691], [7.77, 4.581, 5.368], [6.352, 8.117, 5.862], [4.83, 7.526, 5.718], [7.776, 5.5, 10.019], [6.142, 0.718, 10.381], [9.126, 3.552, 11.455], [3.028, 2.708, 5.989], [8.914, 8.819, 8.734], [9.061, 5.641, 9.042], [8.655, 2.882, 6.886], [9.328, 1.914, 9.292], [6.304, 7.186, 11.39], [4.051, 2.82, 11.701], [2.397, 1.721, 10.173], [8.594, 2.181, 10.716], [7.491, 9.409, 8.246], [9.236, 10.458, 5.159], [0.541, 7.594, 7.677], [3.09, 0.834, 14.439], [6.641, 9.567, 5.13], [3.904, 3.24, 8.338], [10.012, 4.357, 8.708], [6.804, 9.947, 9.622], [6.643, 8.289, 7.445], [3.515, 6.48, 9.518], [7.408, 5.964, 11.536], [4.643, 8.894, 12.653], [7.672, 0.173, 7.237], [0.225, 2.018, 16.499], [0.144, 10.117, 7.444], [0.609, 8.67, 5.275], [5.844, 3.1, 6.574], [0.024, 8.908, 8.525], [0.727, 7.261, 6.076], [7.322, 1.73, 5.051], [0.823, 7.234, 10.498], [1.973, 6.286, 9.905], [1.003, 7.247, 12.093], [1.306, 0.767, 5.519], [0.179, 10.134, 5.814], [5.545, 10.081, 13.264], [0.671, 2.4, 7.492], [9.977, 3.635, 14.362], [3.73, 6.478, 6.343], [7.495, 7.1, 5.316], [4.799, 1.01, 9.566], [7.357, 3.101, 5.957], [5.48, 3.628, 17.97], [1.896, 7.939, 17.911], [7.744, 7.251, 23.2], [3.903, 1.862, 18.345], [10.421, 3.839, 18.126], [8.892, 2.002, 23.628], [9.661, 7.259, 18.35], [9.218, 3.753, 21.815], [10.579, 2.02, 19.925], [7.912, 0.487, 17.856], [3.642, 5.498, 23.626], [1.244, 3.749, 21.622], [1.205, 9.001, 23.581], [1.352, 0.348, 19.52], [6.698, 3.935, 16.271], [8.893, 9.0, 23.628], [9.34, 1.987, 18.312], [6.493, 3.754, 21.616], [6.374, 7.371, 19.495], [6.549, 0.234, 19.431], [4.153, 5.405, 18.006], [7.744, 3.752, 23.202], [3.648, 9.005, 23.625], [6.452, 9.003, 23.57], [5.084, 9.004, 22.095], [5.475, 0.564, 17.674], [10.336, 9.002, 22.106], [3.647, 2.002, 23.624], [6.791, 2.163, 15.553], [3.963, 3.752, 21.807], [8.028, 3.573, 17.783], [4.692, 0.338, 14.468], [8.856, 0.168, 15.642], [3.968, 7.252, 21.815], [2.765, 0.282, 18.2], [5.083, 2.003, 22.095], [7.747, 0.25, 23.202], [1.203, 2.003, 23.583], [10.335, 2.003, 22.107], [2.497, 3.75, 23.205], [9.012, 9.151, 17.751], [10.697, 1.025, 13.869], [9.216, 7.255, 21.81], [6.447, 5.502, 23.572], [2.497, 7.252, 23.206], [6.494, 7.25, 21.614], [1.246, 7.254, 21.621], [2.502, 5.643, 19.316], [3.967, 0.254, 21.808], [7.733, 8.92, 19.339], [8.117, 5.576, 16.267], [2.502, 0.251, 23.207], [5.325, 9.068, 20.012], [1.01, 7.16, 19.5], [5.233, 7.032, 17.977], [0.413, 5.829, 16.753], [5.268, 1.948, 19.941], [1.2, 5.506, 23.574], [10.52, 5.44, 19.986], [8.89, 5.504, 23.625], [5.081, 5.501, 22.097], [6.733, 3.742, 19.562], [6.451, 2.004, 23.569], [2.961, 6.098, 16.369], [2.795, 3.57, 17.799], [1.502, 3.844, 19.493], [0.416, 9.029, 20.03], [9.22, 0.252, 21.816], [1.246, 0.251, 21.626], [6.495, 0.251, 21.615], [6.837, 0.202, 16.008], [10.331, 5.505, 22.101], [1.858, 5.26, 13.913], [5.663, 7.022, 14.562], [7.91, 7.464, 14.6], [1.334, 7.41, 16.188], [7.841, 2.027, 19.771], [10.152, 2.612, 12.864], [8.365, 6.431, 12.708], [5.293, 5.38, 19.963], [2.444, 7.563, 14.462], [1.419, 3.813, 15.692], [9.219, 5.399, 17.857], [2.888, 2.265, 15.129], [5.061, 5.033, 16.09], [10.582, 8.91, 16.298], [9.072, 1.181, 11.897], [2.113, 10.283, 15.217], [10.379, 0.206, 18.128], [7.541, 8.674, 16.552], [4.7, 4.548, 11.947], [7.75, 5.616, 19.194], [2.57, 2.129, 19.874], [6.822, 9.626, 14.151], [0.238, 0.368, 15.603], [10.483, 7.12, 14.536], [4.091, 6.097, 14.665], [4.03, 6.412, 12.498]]}, "run_times": ["melt and quench of 2 cells with the learned potential PET-MAD, 64 runs (170 atoms): 2,797 to 6,468 s each on 4 vCPUs (AMD EPYC, Intel Xeon).", "r²SCAN relaxation in VASP, 127 runs (170 atoms): 1,144 to 11,300 s each on 16 vCPUs (AMD EPYC, Intel Xeon).", "HSE06 single point in VASP, 4 runs (170 atoms): 1,618 to 2,633 s each on 16 vCPUs (AMD EPYC)."]}